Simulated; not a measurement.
{"title": "On fluorinated wurtzite ZnO(10-10), with 11.9 F per nm², CCl₄ hands one Cl to one Zn atom, and leaves with one of the surface's halogen atoms", "sort": "barrier of a ligand exchange", "process": "A model of a step in thermal atomic layer etching. Materials and reagents are varied systematically, so this pair needn't be a known or workable etch.", "equation": "F* + CCl₄ → Cl* + CFCl₃", "notation": "A star marks what is bound to the surface. Each gas is the one written molecule, though some would condense or form dimers, as those of Al and Ga do strongly.", "surface": "fluorinated wurtzite ZnO(10-10), with 11.9 F per nm². The reacting atom is one of the top Zn atoms, chosen for its bonds to F. It starts with 4 F and 1 O as neighbours, of which no F is terminal. Only paths that hand the ligand to that atom were searched.", "series": [{"series": "On fluorides and fluorinated surfaces, CCl₄ hands one Cl to a metal atom, and leaves with one of the surface's halogen atoms", "what_changes": "the surface", "here": "fluorinated wurtzite ZnO(10-10), with 11.9 F per nm²"}, {"series": "On fluorinated wurtzite ZnO(10-10), with 11.9 F per nm², a reagent hands one Cl to one Zn atom, and leaves with one of the surface's halogen atoms", "what_changes": "the reagent", "here": "CCl₄"}, {"series": "On fluorinated wurtzite ZnO(10-10), with 11.9 F per nm², MCl₄ hands one Cl to one Zn atom, and leaves with one of the surface's halogen atoms", "what_changes": "the central atom M", "here": "C"}], "method": {"slab": "The slab was cut from the bulk crystal, with 4 bilayers, of which the lowest 2 are held. Some of the top layer's O were each exchanged for two F, at places that were sought with the learned potential PET-MAD and ranked in r²SCAN+rVV10. That layer is an oxyfluoride, with about a quarter of the F below the surface. Its back has the same ending, which is held too. For this record DFT relaxed all but the 72 held atoms of the slab's 144 (Zn₆₄O₄₈F₃₂), in a periodic cell of 12.23 by 12.23 Å at 116° (1.34 nm²) that is 30 Å high.", "dft": "Plane-wave PAW DFT, with a cutoff of 570 eV (around which the plane waves fade out), the Γ point alone, Gaussian smearing of 0.02 eV and a dipole correction. Each gas is one molecule in a box, at the same cutoff. Structures were converged on r²SCAN+rVV10's own forces, to 0.03 eV/Å unless a doubt says otherwise, by our optimiser, in which a learned potential only chooses the next point. Each energy is then a single point with a search for lower electronic states, magnetic ones included. The values in HSE06-D3(BJ), rev-vdW-DF2 and RPBE are such single points on r²SCAN+rVV10's structures, and not those methods' own minima or saddles. RPBE has no dispersion term, so can put a state that dispersion binds, as it does a large adsorbed molecule, far too high.", "search": "Paths were searched with the potential PET-MAD (PET-MAD-S 1.6, learned from r²SCAN without spin), with D3(BJ) added. From 64 choices of reacting atoms it relaxed 216 poses with the bonds half made, tried to climb from 32 of them to saddles, and drove the bonds from 20 other starts, and found 6 paths, repeats included. The choices were of these sorts: C goes to a bridging F of the same Zn atom; C goes to a bridging F that isn't bonded to that Zn atom. 2 of the lowest paths were then tried in DFT. The record gives one that runs downhill from the gas if there is one, and otherwise the lowest, preferring those without side reactions. Each saddle has a negative curvature in DFT, and was followed down on both sides. A lower path, or another reaction altogether, may exist. Any barrier between the gas and the path's start wasn't searched for in DFT. Where a path's products lie above its saddle, it was ranked mostly by their energy in the potential. The potential also searched for deeper bound states, from about 30 starts in which the ligand had already passed. In r²SCAN+rVV10, none had a rise to the products over 0.1 eV above the path's largest.", "zero_point_terms": "They are harmonic, from the vibrations of 19 atoms at and around the reacting bonds, with all the others held.", "warnings": "The optimiser's points go through the program's interface for dynamics, which can warn of a trajectory's energy whenever the search jumps to an unrelated structure. A real change of electronic state at a given structure shows against its single point, and is then listed as a doubt."}, "known_errors": ["This sort missed our check against the temperatures at which chlorosilanes begin to exchange Cl for F on fluoride powders, which tests only an order. Over 14 cases, the path's highest point over the free reagent in r²SCAN+rVV10 put 16 of 22 like pairs (73%) in the measured order, where the mark was 75% and chance gives 50%. No other reagent or sort of surface was tested. Si(CH₃)₄, which doesn't react, lay above SiCl₄ on 5 of the 5 fluorides that have both values, where the mark was 5 of 6. No single step's measured barrier was found.", "A search with twice the effort and another seed led DFT to a highest saddle or a product over 0.1 eV lower in 8 of 28 repeated cases (by up to 1.19 eV), and to another sort of outcome in 3. On bare oxides alone, it found a lower one in 4 of 7. A finer k-mesh changed 14 cases' energies by 0.003 eV on average (0.4% of their mean size), and by at most 0.01.", "Molecules and crystals passed our check of the changes between like cases, against measured or tabulated enthalpies, which include the vibrations that these energies lack. r²SCAN+rVV10's mean errors, with their shares of the enthalpies' mean size, were 0.17 eV (5%) for 19 sublimations of halides, 0.10 eV (9%) for 13 gaseous dimers and adducts, 0.31 eV (33%) for 9 gas reactions that each exchange two to four F for Cl (half of it from InF₃ alone) and 0.33 eV (35%) for 4 reactions that form gaseous acetylacetonates. In the first two groups its values mostly lie above the enthalpies. On r²SCAN+rVV10's structures the four shares were 4, 8, 50 and 52% in HSE06-D3(BJ); 11, 10, 39 and 46% in rev-vdW-DF2; 43, 42, 41 and 53% in RPBE; 4, 5, 35 and 24% in ωB97M-V.", "Energies are electronic ones, extrapolated to no smearing, with no zero-point, thermal or entropy terms and no spin–orbit coupling. They hold for this slab and coverage, and the slab's size wasn't varied for this case."], "doubts": ["Some of these results are doubtful; see the notes after them."], "reacting_bonds": {"site_and_mechanism": "C goes to a bridging F that isn't bonded to that Zn atom", "bonds_to_form": ["Cl147–Zn131", "C145–F141"], "bonds_to_break": ["C145–Cl147"], "bonds_free_to_break_or_stay": ["F141–Zn130", "F141–Zn136"]}, "outcome": "Two saddles were found on the path. The step's largest rise is from intermediate 3 to the products apart. The path goes by way of an ion pair: in intermediate 1, CCl₃ is held as a cation, with a Bader charge of +0.8.", "values": [{"quantity": "barrier", "definition": "The energy of saddle 1 less that of the adsorbed complex. It's the path's largest rise from a minimum to a later saddle. The path itself starts 0.25 eV above the latter, and no barrier between those two was calculated.", "eV": {"r²SCAN+rVV10": 0.44, "HSE06-D3(BJ)": 0.79, "rev-vdW-DF2": 0.58, "RPBE": 1.09}, "agreement": "The slab's 3 methods with dispersion span 0.35 eV, or 80% of r²SCAN+rVV10's value.", "zero_point_term_to_add_eV": {"r²SCAN+rVV10": -0.01}}, {"quantity": "saddle's energy from the gas", "definition": "The energy of saddle 1 less that of the reactants apart. It's negative where the saddle lies below the gas's level.", "eV": {"r²SCAN+rVV10": -0.08, "HSE06-D3(BJ)": 0.32, "rev-vdW-DF2": 0.23, "RPBE": 1.54}, "agreement": "The slab's 3 methods with dispersion disagree on the sign, and span 0.40 eV. RPBE, without dispersion, has the opposite sign to r²SCAN+rVV10.", "zero_point_term_to_add_eV": {"r²SCAN+rVV10": 0.0}}, {"quantity": "reverse barrier", "definition": "The energy of saddle 1 less that of intermediate 3. It's the largest such rise on the way back from the path's end. Each method takes its own largest such value, among the sound states that it calculated, so in RPBE it's from the path's end to saddle 1.", "eV": {"r²SCAN+rVV10": 0.66, "HSE06-D3(BJ)": 0.84, "rev-vdW-DF2": 0.52, "RPBE": 0.62}, "agreement": "The slab's 3 methods with dispersion span 0.32 eV, or 48% of r²SCAN+rVV10's value.", "zero_point_term_to_add_eV": {"r²SCAN+rVV10": -0.04}}, {"quantity": "largest rise", "definition": "Each method's own largest rise from one state to a later one, between the reactants and the products, among the states that it calculated. In r²SCAN+rVV10 it's from intermediate 3 to the products apart.", "eV": {"r²SCAN+rVV10": 0.69, "HSE06-D3(BJ)": 0.79, "rev-vdW-DF2": 0.58, "RPBE": 1.54}, "agreement": "The slab's 3 methods with dispersion span 0.21 eV, or 30% of r²SCAN+rVV10's value.", "zero_point_term_to_add_eV": {"r²SCAN+rVV10": -0.01}}, {"quantity": "adsorption energy", "definition": "The energy of the adsorbed complex less that of the reactants apart. It's negative where the gas binds, before it reacts. Only places near the reacting sites were searched.", "eV": {"r²SCAN+rVV10": -0.52, "HSE06-D3(BJ)": -0.47, "rev-vdW-DF2": -0.35, "RPBE": 0.45}, "agreement": "The slab's 3 methods with dispersion agree on the sign, and span 0.17 eV, or 33% of r²SCAN+rVV10's value. RPBE, without dispersion, has the opposite sign to r²SCAN+rVV10.", "zero_point_term_to_add_eV": {"r²SCAN+rVV10": 0.02}}, {"quantity": "reaction energy", "definition": "The energy of the products apart less that of the reactants apart. It's negative where the step releases energy. The surface after was relaxed from this path's end, and may not be in its lowest form.", "eV": {"r²SCAN+rVV10": -0.05, "HSE06-D3(BJ)": 0.09, "rev-vdW-DF2": 0.21, "RPBE": 0.66}, "agreement": "The slab's 3 methods with dispersion disagree on the sign, and span 0.26 eV. RPBE, without dispersion, has the opposite sign to r²SCAN+rVV10.", "zero_point_term_to_add_eV": {"r²SCAN+rVV10": 0.04}}, {"quantity": "reaction energy before anything leaves", "definition": "The energy of the path's end less that of the reactants apart.", "eV": {"r²SCAN+rVV10": -0.7, "HSE06-D3(BJ)": -0.49, "rev-vdW-DF2": -0.27, "RPBE": 0.92}, "agreement": "The slab's 3 methods with dispersion agree on the sign, and span 0.43 eV, or 61% of r²SCAN+rVV10's value. RPBE, without dispersion, has the opposite sign to r²SCAN+rVV10.", "zero_point_term_to_add_eV": {"r²SCAN+rVV10": 0.05}}, {"quantity": "desorption energy of what leaves", "definition": "The energy of the products apart less that of the path's end. It includes the surface's relaxation afterwards, and no barrier to it was searched for.", "eV": {"r²SCAN+rVV10": 0.65, "HSE06-D3(BJ)": 0.58, "rev-vdW-DF2": 0.47, "RPBE": -0.26}, "agreement": "The slab's 3 methods with dispersion agree on the sign, and span 0.18 eV, or 28% of r²SCAN+rVV10's value. RPBE, without dispersion, has the opposite sign to r²SCAN+rVV10.", "zero_point_term_to_add_eV": {"r²SCAN+rVV10": -0.01}}, {"quantity": "reaction energy once the surface has settled", "definition": "The same equation's energy, with the surface after in the lowest form that a separate search found for the ligand on that atom. It was relaxed by DFT, at a cutoff of 570 eV throughout, and no path to it was calculated. This record's doubts don't cover that form.", "eV": {"r²SCAN+rVV10": -0.84, "rev-vdW-DF2": -0.72, "RPBE": -0.59, "HSE06-D3(BJ)": -0.88, "ωB97M-V": -0.79}, "agreement": "The slab's 4 methods with dispersion agree on the sign, and span 0.16 eV, or 19% of r²SCAN+rVV10's value. RPBE, without dispersion, has the same sign as r²SCAN+rVV10."}], "rate_constants": {"about": "log₁₀ of rates in s⁻¹ over one saddle at one site, by harmonic transition-state theory. Each takes its method's energies, and r²SCAN+rVV10's quantum vibrations of the atoms that the zero-point terms cover, with those under 50 cm⁻¹ raised to that. The spread is that of the methods with dispersion. It isn't the whole error, since tunnelling, other paths, anharmonic motion and the other atoms' entropy are left out. None is given where a barrier is too low for the theory, or from a molecule that the method binds by under 3kT. They haven't been checked against measurements, and aren't rates of growth or etching.", "tables": [{"of": "From the gas over saddle 1. It's for a free site and an ideal gas at 1 Torr, and holds while adsorbed molecules mostly desorb again. None is given where they would mostly fill the site.", "rates": [{"celsius": 150, "log10_per_second": {"r²SCAN+rVV10": 2.0, "HSE06-D3(BJ)": -2.9, "rev-vdW-DF2": -1.8, "RPBE": -17.4}, "spread_in_decades": 4.9}, {"celsius": 250, "log10_per_second": {"r²SCAN+rVV10": 2.0, "HSE06-D3(BJ)": -1.9, "rev-vdW-DF2": -1.1, "RPBE": -13.7}, "spread_in_decades": 3.9}, {"celsius": 350, "log10_per_second": {"r²SCAN+rVV10": 2.0, "HSE06-D3(BJ)": -1.3, "rev-vdW-DF2": -0.6, "RPBE": -11.1}, "spread_in_decades": 3.3}]}, {"of": "From the adsorbed complex over saddle 1. The molecule can desorb instead, so this doesn't rank gases by how readily they react. Another stretch of the step rises by more than this barrier, so the whole step can be slower.", "rates": [{"celsius": 150, "log10_per_second": {"r²SCAN+rVV10": 7.2, "HSE06-D3(BJ)": 3.0, "rev-vdW-DF2": 5.5, "RPBE": null}, "spread_in_decades": 4.2}, {"celsius": 250, "log10_per_second": {"r²SCAN+rVV10": 8.2, "HSE06-D3(BJ)": 4.8, "rev-vdW-DF2": 6.8, "RPBE": null}, "spread_in_decades": 3.4}, {"celsius": 350, "log10_per_second": {"r²SCAN+rVV10": 8.9, "HSE06-D3(BJ)": 6.0, "rev-vdW-DF2": 7.7, "RPBE": null}, "spread_in_decades": 2.9}]}, {"of": "Backwards from intermediate 3 over saddle 1. The molecule can desorb instead, so this doesn't rank gases by how readily they react.", "rates": [{"celsius": 150, "log10_per_second": {"r²SCAN+rVV10": 5.4, "HSE06-D3(BJ)": 3.3, "rev-vdW-DF2": 7.1, "RPBE": null}, "spread_in_decades": 3.8}, {"celsius": 250, "log10_per_second": {"r²SCAN+rVV10": 6.9, "HSE06-D3(BJ)": 5.2, "rev-vdW-DF2": 8.2, "RPBE": null}, "spread_in_decades": 3.0}, {"celsius": 350, "log10_per_second": {"r²SCAN+rVV10": 7.9, "HSE06-D3(BJ)": 6.5, "rev-vdW-DF2": 9.0, "RPBE": null}, "spread_in_decades": 2.5}]}]}, "notes": ["Where two minima follow each other on the path, the saddle between them wasn't located. They can differ in conformation or in bonding."], "states": {"about": "All of these are r²SCAN+rVV10's, unless a key names another method. An atom's number is its place in the cell, and a bonded neighbour is any atom within about 1.3 times the sum of the covalent radii, which at a saddle can be a mere contact. Energies count from the surface before the step, with any arriving gas far away. An imaginary wavenumber is from DFT's curvature along a direction that the optimiser's model gave, so its size is a lower limit. A slab's gap and edges are those of the whole thin slab at its k-points, surface states and underside included, so they aren't the material's own. Where a molecule has no bound empty level, its LUMO is a state of its box. The dipole is the whole cell's, and is positive where its positive end is on top.", "in_order": [{"state": "the surface before the step", "is": "a minimum", "lengths_Å": {"F141–Zn130": 1.94, "F141–Zn136": 1.94}, "bonded_neighbours_Å": {"Zn130": "F138 1.92, F141 1.94, F123 2.08, F106 2.23, O120 2.01", "Zn131": "F139 1.92, F144 1.94, F122 2.08, F107 2.23, O117 2.01", "Zn136": "O128 1.90, O120 2.09, F141 1.94, F139 1.95", "F141": "Zn130 1.94, Zn136 1.94"}, "bader_charges_e": {"Zn130": 1.46, "Zn131": 1.46, "Zn136": 1.41, "F141": -0.74}, "gap_eV": {"r²SCAN+rVV10": 1.79, "HSE06-D3(BJ)": 3.08}, "band_edges_from_the_vacuum_eV": {"r²SCAN+rVV10": {"highest_filled": -7.93, "lowest_empty": -6.14}, "HSE06-D3(BJ)": {"highest_filled": -8.88, "lowest_empty": -5.8}}, "dipole_e_Å": -0.04}, {"state": "the arriving gas", "is": "a molecule of CCl₄", "lengths_Å": {"C145–Cl147": 1.77}, "bonded_neighbours_Å": {"C145": "Cl149 1.77, Cl148 1.77, Cl147 1.77, Cl146 1.77", "Cl147": "C145 1.77"}, "bader_charges_e": {"C145": 0.54, "Cl147": -0.13}, "homo_lumo_gap_eV": {"r²SCAN+rVV10": 5.31, "HSE06-D3(BJ)": 6.55}}, {"state": "the adsorbed complex", "is": "a minimum off the path, the lowest that was found with the gas whole, which may lie at another site", "energy_eV": -0.52, "lengths_Å": {"C145–Cl147": 1.79, "Cl147–Zn131": 3.27, "Cl149–Zn133": 3.39}, "bonded_neighbours_Å": {"Zn131": "F139 1.92, F144 1.93, F122 2.10, F107 2.24, O117 2.02", "Zn133": "O125 1.90, O117 2.09, F144 1.94, F138 1.95", "C145": "Cl146 1.76, Cl148 1.76, Cl149 1.78, Cl147 1.79", "Cl147": "C145 1.79", "Cl149": "C145 1.78"}, "bader_charges_e": {"Zn131": 1.45, "Zn133": 1.41, "C145": 0.53, "Cl147": -0.15, "Cl149": -0.13, "sum over the atoms from the gas": 0.04}, "gap_eV": {"r²SCAN+rVV10": 1.77, "HSE06-D3(BJ)": 3.02}, "dipole_e_Å": 0.17}, {"state": "the path's start", "is": "a minimum", "energy_eV": -0.27, "lengths_Å": {"Cl147–Zn131": 2.76, "C145–F141": 4.29, "C145–Cl147": 1.83, "F141–Zn130": 1.96, "F141–Zn136": 1.93}, "other_bonds_since_the_reactants": "F107–Zn136 and Zn112–F139 formed, and F107–Zn131 and Zn136–F139 parted"}, {"state": "saddle 1", "is": "a saddle", "energy_eV": -0.08, "lengths_Å": {"Cl147–Zn131": 2.47, "C145–F141": 4.14, "C145–Cl147": 2.35, "F141–Zn130": 1.95, "F141–Zn136": 1.97}, "angles_deg": {"C145–Cl147–Zn131": 114, "Cl147–C145–F141": 53, "Zn130–F141–C145": 152, "Zn136–F141–C145": 70}, "imaginary_wavenumber_per_cm": 101, "bonded_neighbours_Å": {"Zn130": "F138 1.91, F141 1.95, F123 2.09, F106 2.23, O120 1.99", "Zn131": "F144 1.93, F139 1.94, F122 2.06, O117 2.03, Cl147 2.47", "Zn136": "O128 1.90, O120 2.02, F141 1.97, Cl147 2.43", "F141": "Zn130 1.95, Zn136 1.97", "C145": "Cl146 1.67, Cl148 1.69, Cl149 1.70", "Cl147": "Zn136 2.43, Zn131 2.47"}, "bader_charges_e": {"Zn130": 1.45, "Zn131": 1.43, "Zn136": 1.36, "F141": -0.76, "C145": 0.5, "Cl147": -0.42}, "gap_eV": {"r²SCAN+rVV10": 1.38, "HSE06-D3(BJ)": 2.59}, "dipole_e_Å": 0.98, "other_bonds_since_the_reactants": "Zn112–F139 and Zn113–F139 formed, and Zn136–F139 parted"}, {"state": "intermediate 1", "is": "a minimum", "energy_eV": -0.18, "lengths_Å": {"Cl147–Zn131": 2.39, "C145–F141": 4.41, "C145–Cl147": 3.05, "F141–Zn130": 1.94, "F141–Zn136": 1.98}, "other_bonds_since_the_reactants": "Zn112–F139, Zn113–F139 and Zn136–Cl147 formed, and Zn136–F139 parted"}, {"state": "intermediate 2", "is": "a minimum", "energy_eV": -0.28, "lengths_Å": {"Cl147–Zn131": 2.34, "C145–F141": 2.46, "C145–Cl147": 4.18, "F141–Zn130": 1.97, "F141–Zn136": 2.08}, "other_bonds_since_the_reactants": "F107–Zn136, Zn112–F139, Zn113–F139 and Zn136–Cl147 formed, and Zn136–F139 parted"}, {"state": "saddle 2", "is": "a saddle", "energy_eV": -0.27, "lengths_Å": {"Cl147–Zn131": 2.35, "C145–F141": 2.18, "C145–Cl147": 4.17, "F141–Zn130": 2.0, "F141–Zn136": 2.16}, "angles_deg": {"C145–Cl147–Zn131": 148, "Cl147–C145–F141": 54, "Zn130–F141–C145": 129, "Zn136–F141–C145": 122}, "imaginary_wavenumber_per_cm": 81, "bonded_neighbours_Å": {"Zn130": "F138 1.91, F141 2.00, F123 2.07, F106 2.15, O120 1.95", "Zn131": "F144 1.93, F139 1.98, F122 2.13, O117 2.09, Cl147 2.35", "Zn136": "O128 1.91, O120 2.01, F141 2.16, F107 2.28, Cl147 2.27", "F141": "Zn130 2.00, Zn136 2.16", "C145": "Cl146 1.64, Cl149 1.66, Cl148 1.67", "Cl147": "Zn136 2.27, Zn131 2.35"}, "bader_charges_e": {"Zn130": 1.45, "Zn131": 1.41, "Zn136": 1.33, "F141": -0.73, "C145": 0.56, "Cl147": -0.6}, "gap_eV": {"r²SCAN+rVV10": 1.1, "HSE06-D3(BJ)": 2.23}, "dipole_e_Å": 1.14, "other_bonds_since_the_reactants": "F107–Zn136, Zn112–F139 and Zn113–F139 formed, and F107–Zn131 and Zn136–F139 parted"}, {"state": "intermediate 3", "is": "a minimum", "energy_eV": -0.74, "lengths_Å": {"Cl147–Zn131": 2.34, "C145–F141": 1.41, "C145–Cl147": 4.3, "F141–Zn130": 2.37, "F141–Zn136": 2.78}, "bonded_neighbours_Å": {"Zn130": "F138 1.87, F123 2.02, F106 2.06, O120 1.91", "Zn131": "F144 1.93, F139 1.99, F122 2.14, O117 2.09, Cl147 2.34", "Zn136": "O128 1.89, O120 2.00, F107 2.11, Cl147 2.24", "F141": "C145 1.41", "C145": "F141 1.41, Cl146 1.74, Cl148 1.75, Cl149 1.75", "Cl147": "Zn136 2.24, Zn131 2.34"}, "bader_charges_e": {"Zn130": 1.44, "Zn131": 1.41, "Zn136": 1.31, "F141": -0.66, "C145": 0.93, "Cl147": -0.57}, "gap_eV": {"r²SCAN+rVV10": 1.82, "HSE06-D3(BJ)": 3.11}, "dipole_e_Å": 0.48, "other_bonds_since_the_reactants": "F107–Zn136, Zn112–F139, Zn113–F139 and Zn136–Cl147 formed, and F107–Zn131 and Zn136–F139 parted"}, {"state": "the path's end", "is": "a minimum", "energy_eV": -0.7, "lengths_Å": {"Cl147–Zn131": 2.34, "C145–F141": 1.41, "C145–Cl147": 4.16, "F141–Zn130": 2.36, "F141–Zn136": 2.84}, "bonded_neighbours_Å": {"Zn130": "F138 1.88, F123 2.02, F106 2.06, O120 1.91", "Zn131": "F144 1.93, F139 1.99, F122 2.14, O117 2.09, Cl147 2.34", "Zn136": "O128 1.89, O120 1.99, F107 2.11, Cl147 2.24", "F141": "C145 1.41", "C145": "F141 1.41, Cl149 1.74, Cl148 1.75, Cl146 1.75", "Cl147": "Zn136 2.24, Zn131 2.34"}, "bader_charges_e": {"Zn130": 1.44, "Zn131": 1.41, "Zn136": 1.3, "F141": -0.66, "C145": 0.92, "Cl147": -0.57}, "gap_eV": {"r²SCAN+rVV10": 1.82, "HSE06-D3(BJ)": 3.1}, "dipole_e_Å": 0.49, "other_bonds_since_the_reactants": "F107–Zn136, Zn112–F139, Zn113–F139 and Zn136–Cl147 formed, and F107–Zn131 and Zn136–F139 parted"}, {"state": "the surface after the step", "is": "a minimum", "lengths_Å": {"Cl147–Zn131": 2.35}, "bonded_neighbours_Å": {"Zn130": "F138 1.86, F123 2.02, F106 2.04, O120 1.89", "Zn131": "F144 1.92, F139 1.99, F122 2.14, O117 2.10, Cl147 2.35", "Zn136": "O128 1.88, O120 2.00, F107 2.09, Cl147 2.23", "Cl147": "Zn136 2.23, Zn131 2.35"}, "bader_charges_e": {"Zn130": 1.41, "Zn131": 1.41, "Zn136": 1.29, "Cl147": -0.57}, "gap_eV": {"r²SCAN+rVV10": 1.79, "HSE06-D3(BJ)": 3.08}, "band_edges_from_the_vacuum_eV": {"r²SCAN+rVV10": {"highest_filled": -7.7, "lowest_empty": -5.91}, "HSE06-D3(BJ)": {"highest_filled": -8.62, "lowest_empty": -5.54}}, "dipole_e_Å": 0.13, "other_bonds_since_the_reactants": "F107–Zn136, Zn112–F139, Zn113–F139 and Zn136–Cl147 formed, and F107–Zn131 and Zn136–F139 parted"}, {"state": "the leaving gas", "is": "a molecule of CCl₃F", "lengths_Å": {"C145–F141": 1.34}, "bonded_neighbours_Å": {"F141": "C145 1.34", "C145": "F141 1.34, Cl149 1.77, Cl148 1.77, Cl146 1.77"}, "bader_charges_e": {"F141": -0.65, "C145": 1.07}, "homo_lumo_gap_eV": {"r²SCAN+rVV10": 5.68, "HSE06-D3(BJ)": 6.89}}]}, "structures": {"about": "Positions in Å of the reacting groups and the atoms that hold them, with the vacuum along +z. The minima and saddles are r²SCAN+rVV10's. The slab is periodic in its plane, so two bonded atoms may be printed a cell apart.", "the path's start": "F106 7.64 -0.90 15.88; F107 10.95 4.00 15.93; O117 12.88 7.24 16.25; O120 9.31 1.56 16.15; F122 14.02 4.59 16.88; F123 10.70 -0.93 16.91; O128 12.48 1.77 17.05; Zn130 9.01 0.16 17.48; Zn131 12.61 5.85 17.66; Zn136 10.74 2.41 17.31; F138 7.96 -1.12 18.37; F139 10.76 5.60 17.84; F141 9.81 1.46 18.71; F144 13.48 6.98 18.91; C145 13.34 3.11 20.51; Cl146 13.29 1.38 20.21; Cl147 12.02 3.93 19.56; Cl148 14.89 3.81 20.04; Cl149 13.03 3.44 22.21", "saddle 1": "F106 7.70 -0.76 15.85; F107 11.08 4.25 16.02; O117 12.95 7.23 16.25; O120 9.37 1.65 16.22; F122 14.09 4.52 16.89; F123 10.67 -0.96 16.87; O128 12.46 1.75 17.06; Zn130 8.98 0.12 17.44; Zn131 12.56 5.73 17.56; Zn136 10.74 2.44 17.47; F138 7.92 -1.20 18.31; F139 10.73 6.36 17.55; F141 9.86 1.24 18.77; F144 13.51 6.76 18.89; C145 13.22 2.98 20.45; Cl146 13.11 1.37 19.99; Cl147 11.61 4.03 19.09; Cl148 14.61 3.83 20.01; Cl149 12.53 3.39 21.95", "saddle 2": "F106 7.71 -0.74 15.84; F107 11.04 4.28 15.96; O117 12.99 7.20 16.27; O120 9.38 1.71 16.27; F122 14.08 4.53 16.93; F123 10.68 -0.99 16.79; O128 12.45 1.76 17.05; Zn130 9.01 0.11 17.34; Zn131 12.49 5.73 17.68; Zn136 10.77 2.57 17.44; F138 8.03 -1.20 18.31; F139 10.70 6.52 17.43; F141 10.08 1.01 18.76; F144 13.42 6.87 18.93; C145 11.35 0.13 20.29; Cl146 12.72 0.93 19.86; Cl147 11.44 4.10 19.00; Cl148 10.41 0.75 21.53; Cl149 11.13 -1.45 19.83", "the path's end": "F106 7.67 -0.73 15.76; F107 11.01 4.31 15.91; O117 12.96 7.18 16.27; O120 9.40 1.70 16.36; F122 14.08 4.53 16.92; F123 10.61 -0.95 16.82; O128 12.42 1.79 17.00; Zn130 8.91 0.06 17.21; Zn131 12.48 5.73 17.70; Zn136 10.82 2.73 17.30; F138 7.90 -1.15 18.23; F139 10.67 6.52 17.43; F141 9.88 0.85 19.21; F144 13.40 6.88 18.94; C145 10.49 0.28 20.35; Cl146 12.04 -0.36 19.84; Cl147 11.42 4.09 18.98; Cl148 10.67 1.57 21.51; Cl149 9.43 -0.98 20.93"}, "notes_on_the_results": {"doubts": ["At the path's start F139 has already moved 1.6 Å, and bonded to a new metal atom. That move's saddle wasn't sought, and may be the higher one.", "This path leaves the surface 0.79 eV above its lowest form, so its reaction energy, and any rise to its products, overstate what the exchange has to cost."]}, "run_times": ["search for a molecule's low forms with the learned potential OrbMol-v2, 2 runs (5 atoms): 11 to 14 s each on 8 vCPUs (AMD EPYC, Intel Xeon).", "search for the step's paths with the learned potential PET-MAD and D3(BJ) (149 atoms): 5,028 s on 16 vCPUs (AMD EPYC).", "r²SCAN+rVV10 relaxation, with the learned potential PET-MAD choosing the steps, 13 runs (144 to 149 atoms): 44 to 194 s each on 16 vCPUs (AMD EPYC, Intel Xeon).", "r²SCAN+rVV10 single point, with a search for lower electronic states, 20 runs (144 to 149 atoms): 71 to 261 s each on 16 vCPUs (AMD EPYC, Intel Xeon).", "r²SCAN+rVV10 relaxation of a molecule in the DFT code, with the learned potential PET-MAD choosing the steps, 3 runs (5 atoms): 18 to 205 s each on 8 vCPUs (AMD EPYC, Intel Xeon).", "r²SCAN+rVV10 single point of a molecule in the DFT code, with a search for lower electronic states, 5 runs (5 atoms): 24 to 245 s each on 8 vCPUs (AMD EPYC, Intel Xeon).", "r²SCAN+rVV10 search for saddles and their ends in the DFT code, with the learned potential PET-MAD choosing the steps (149 atoms): 3,089 s on 16 vCPUs (AMD EPYC).", "rev-vdW-DF2 single point of a molecule in the DFT code, with a search for lower electronic states, 4 runs (5 atoms): 20 to 23 s each on 8 vCPUs (AMD EPYC).", "RPBE single point of a molecule in the DFT code, with a search for lower electronic states, 4 runs (5 atoms): 8 to 11 s each on 8 vCPUs (AMD EPYC).", "HSE06-D3(BJ) single point of a molecule in the DFT code, with a search for lower electronic states, 4 runs (5 atoms): 16 to 28 s each on 8 vCPUs (AMD EPYC).", "rev-vdW-DF2 single point, with a search for lower electronic states, 3 runs (144 atoms): 48 to 76 s each on 16 vCPUs (AMD EPYC).", "RPBE single point, with a search for lower electronic states, 3 runs (144 atoms): 33 to 54 s each on 16 vCPUs (AMD EPYC).", "HSE06-D3(BJ) single point, with a search for lower electronic states, 2 runs (144 atoms): 15 to 17 s each on one H100.", "rev-vdW-DF2 single points on 6 structures in the DFT code, with a search for lower electronic states (149 atoms): 888 s on 16 vCPUs (Intel Xeon).", "RPBE single points on 6 structures in the DFT code, with a search for lower electronic states (149 atoms): 504 s on 16 vCPUs (Intel Xeon 6975P-C).", "HSE06-D3(BJ) single points on 6 structures in the DFT code, with a search for lower electronic states (149 atoms): 6,778 s on 16 vCPUs (Intel Xeon).", "r²SCAN+rVV10 force constants by finite differences in the DFT code, 7 runs (144 to 149 atoms): 753 to 2,970 s each on 16 vCPUs (AMD EPYC, Intel Xeon, Intel Xeon 6975P-C).", "r²SCAN+rVV10 force constants by finite differences in the DFT code, 2 runs (5 atoms): 84 to 92 s each on 8 vCPUs (AMD EPYC).", "search for bound states with the learned potential PET-MAD and D3(BJ) (149 atoms): 444 s on 16 vCPUs (AMD EPYC).", "HSE06-D3(BJ) single point, with a search for lower electronic states (144 atoms): 15 s on one H200.", "ωB97M-V single point, with a search for lower electronic states, 2 runs (144 atoms): 29 to 31 s each on one H200.", "search for low forms with the learned potential PET-MAD and D3(BJ) (144 atoms): 975 s on 16 vCPUs (AMD EPYC).", "r²SCAN+rVV10 relaxation of a molecule in the DFT code, with the learned potential OrbMol-v2 choosing the steps, 2 runs (5 atoms): 18 to 26 s each on 16 vCPUs (AMD EPYC).", "ωB97M-V single point of a molecule in the DFT code, with a search for lower electronic states, 2 runs (5 atoms): 104 to 234 s each on 8 vCPUs (AMD EPYC, Intel Xeon)."]}